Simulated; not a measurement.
{"formula": "Li3N", "space_group": "P6/mmm", "property": "an insulator's quasiparticle gap, as photoemission measures it", "method": {"name": "a repeat of G₀W₀, starting from the crystal as relaxed in r²SCAN", "program": "VASP 6.6.1", "settings": {"start": "r²SCAN"}, "as_run": ["G₀W₀ was repeated only on a coarser k-mesh and with the smaller bases, with no estimate of the repeat's own error. The corrections for finer meshes and for the largest basis are our DFT code's in both results, and are unchecked."], "by_quantity": ["band gap, least direct gap: G₀W₀ from r²SCAN"], "the_first_calculation_in_general": "One step of many-body perturbation theory corrects a starting functional's band edges for screened exchange and correlation. Excitons, phonons and spin–orbit coupling, which usually lower absorption edges, are left out. Started from r²SCAN it averaged 0.1 eV above 24 simple solids' measured gaps, and started from HSE06 0.3, scattering by 0.2. From r²SCAN, shallow filled d levels left gaps too narrow, by 1.4 eV in CuCl and 0.5 in ZnO, probably partly because our basis is incomplete. Our DFT code calculates the quasiparticle levels. Our own scripts extrapolate them in plane waves and k-points, interpolate the corrections onto the crystal's denser bands, and for heavy atoms may estimate spin–orbit coupling from its effect in r²SCAN."}, "notes": ["VASP repeated G₀W₀ from r²SCAN on the ground state's structure, with its own PAW files, on 216 k-points. VASP also repeated the runs that extrapolate the basis, up to a cutoff of 400 eV in the screening, on a coarse mesh. The corrections for finer meshes and higher cutoffs are our DFT code's."], "caution": "Some of these results are doubtful; see the notes after them.", "structure": {"cell": {"a": 3.61, "c": 3.856}, "sites": [["Li", "1a", 0, 0, 0], ["Li", "2d", "1/3", "2/3", 0.5], ["N", "1b", 0, 0, 0.5]], "relaxed_in": "r²SCAN", "starting_structure": "a measured one from the Crystallography Open Database"}, "values": {"band_gap_by_G₀W₀_from_r²SCAN_in_eV": 2.32, "least_direct_gap_by_G₀W₀_from_r²SCAN_in_eV": 2.52, "excess_of_the_least_direct_gap_over_the_band_gap_by_G₀W₀_from_r²SCAN_in_eV": 0.2}, "notes_on_the_results": {"notes": ["Band gap by G₀W₀: 2.32 eV with VASP's runs in place of those of our DFT code, against 2.30 from our DFT code alone. The least direct gap is 2.52 eV, against 2.51.", "G₀W₀ was repeated only on a coarser k-mesh and with the smaller bases, with no estimate of the repeat's own error. The corrections for finer meshes and for the largest basis are our DFT code's in both results, and are unchecked."]}, "run_times": {"this_calculation": ["VASP, G₀W₀@r²SCAN quasiparticle energies with their ground state, 4 runs (4 atoms): from 36 s (24 k-points, 112 bands, 100 eV screening cutoff) to 5.8 min (24 k-points, 800 bands, 400 eV screening cutoff) on 16 vCPUs (AMD EPYC), summing to 12 min."]}}